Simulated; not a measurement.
{"formula": "K4OSe", "space_group": "P2_1/c", "property": "band gap", "method": {"name": "HSE06, without phonons or spin–orbit coupling, but for the values that name the coupling", "program": "dft", "known_error": "In our tests on 150 semiconductors to which it gave 1 to 4 eV, HSE06 missed the measured gap by 0.3 eV on average, and was up to about 1 eV too narrow in ionic ones."}, "structure": {"cell": {"a": 7.189, "b": 7.452, "c": 6.565, "beta": 91.6}, "sites": [["K", "4e", 0.141, 0.2175, 0.7226], ["K", "4e", 0.3201, 0.6223, 0.5547], ["O", "2a", 0, 0, 0], ["Se", "2d", 0.5, 0, 0.5]], "relaxed_in": "r²SCAN+rVV10", "starting_structure": "a calculated one from the Alexandria database"}, "values": {"band_gap_eV": 2.42, "gap_type": "direct", "valence_top_at": "Γ", "conduction_bottom_at": "Γ", "least_direct_gap_eV": 2.42, "band_gap_with_spin_orbit_eV": 2.42}, "ground_state": {"method": "r²SCAN+rVV10", "program": "dft", "energy_above_hull_meV_per_atom": 72, "band_gap_eV": 1.56, "magnetic_order": "none"}, "notes_on_the_results": {"notes": ["Spin–orbit coupling doesn't change the gap in r²SCAN on this structure, and so is taken not to change HSE06's."]}, "run_times": {"this_property": ["HSE06 single point with band energies (12 atoms, 36 k-points, bands at 6 k-points): 18 s on 16 vCPUs (AMD EPYC).", "r²SCAN single point, 2 runs (12 atoms): 14 s (36 k-points) and 29 s (108 k-points) on 4 vCPUs (Intel Xeon).", "r²SCAN single point with band energies (12 atoms, 36 k-points, bands at 74 k-points): 4 s on 16 vCPUs (AMD EPYC).", "r²SCAN single point with band energies (12 atoms, 36 k-points, bands at 11 k-points): 16 s on 4 vCPUs (Intel Xeon).", "r²SCAN+SOC single point with band energies (12 atoms, 36 k-points, with a search for the band edges over many further k-points): 18 s on 16 vCPUs (Intel Xeon).", "Together these used 15 vCPU-minutes.", "Of these, the runs added for a study of the band edges with spin–orbit coupling (methods run: r²SCAN, r²SCAN+SOC) used 9.8 vCPU-minutes.", "A calculation may also rest on runs that weren't added for it."]}}